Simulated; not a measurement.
{"material": "amorphous Ga₀.₈Sc₀.₂O₁.₅ on 4H-SiC", "family": "amorphous insulators on GaN and silicon carbide", "design": {"channel": "4H-SiC", "host": "Ga", "guest": "Sc", "share": 0.2, "nitrogen": 0}, "what": "one cell of amorphous Ga₀.₈Sc₀.₂O₁.₅", "formula": "Ga40Sc10O75", "method": "Quenched from the melt with the learned potential PET-MAD, which also gave the vibrations, and relaxed with its cell in r²SCAN (our DFT code). The gap with vibrations is from one snapshot, so its difference from the gap at rest is noisy. A gap is at Γ. It passes over one filled level for every 20 anions, and up to as many empty ones that are spread over fewer than ten atoms. The optical permittivity is from r²SCAN in VASP.", "check_against_measurements": {"summary": "Barriers for holes were compared with 18 photoemission values from three groups, mostly of simple oxides on GaN. A change of insulator within one group's values was 0.63 eV off, against 1.03 eV for predicting no change, but among the metal oxides alone it was hardly better than predicting no change. Barriers for electrons failed the same check (1.6 eV off, no better than no change), and oxynitrides, the interface's own dipole and the other properties are unchecked.", "properties": {"barrier for holes": {"bar": "missed, with an error in a change of 0.63 eV, where 0.5 was allowed and predicting no change gives 1.03", "least_change_taken_as_resolved": "0.65 eV"}}, "failed": {"barrier for electrons": "an error in a change of 1.63 eV, against a bar of 0.50 and 1.60 for predicting no change"}}, "known_limit": "Against 12 measured cases on GaN and SiC, ten of this method's conduction edges were within about 0.8 eV, as often high as low. MgO's was about 3 eV too low, and that of an oxide of Al and Ti 1.5 eV too high. So a change in the barrier for electrons between insulators was no better than predicting none.", "caveats": ["By our own rule, a cell is partly crystallised if its cations' strongest Bragg peak is over half a perfect crystal's. Glassy ones have 0.15 to 0.4 of it, and some lie between.", "The hybrid's gaps of these glasses can miss those of real films by about 2 eV either way. Silica's is 9.9 eV against a measured 8.9 (Afanas'ev and Stesmans, 2000), and MgO's barriers on GaN are 2.3 eV for holes and 0.1 for electrons, against a measured 1.2 and 2.8 (Supardan and colleagues, 2019)."], "quench_ps": 15.3, "partly_crystallised": false, "density_g_cm3": 4.568, "optical_permittivity_zz": 3.432, "gap_ev": {"r2scan": 2.907, "hse06": 4.039, "dielectric_dependent_pbe0": 5.189, "dielectric_dependent_pbe0_with_vibrations": 4.954}, "cations": {"Ga": {"anions_around": 4.2, "median_bond_angstrom": 1.87}, "Sc": {"anions_around": 5.9, "median_bond_angstrom": 2.133}}, "largest_force_left_ev_angstrom": 0.046, "structure_from_learned_potential": {"lattice_angstrom": [[11.748, 0.0, 0.0], [0.0, 11.748, 0.0], [0.0, 0.0, 11.748]], "sites_fractional": [["Ga", 0.0822, 0.6649, 0.4082], ["O", 0.4674, 0.4096, 0.6492], ["O", 0.0452, 0.693, 0.0888], ["O", 0.4577, 0.9958, 0.527], ["Ga", 0.7926, 0.1274, 0.95], ["Ga", 0.5607, 0.7661, 0.3049], ["O", 0.7138, 0.1888, 0.0806], ["Sc", 0.3257, 0.2494, 0.0986], ["Ga", 0.549, 0.1149, 0.5078], ["Ga", 0.8264, 0.0538, 0.5355], ["Ga", 0.7096, 0.877, 0.0632], ["O", 0.7364, 0.0199, 0.6629], ["O", 0.4546, 0.6875, 0.3939], ["O", 0.2573, 0.0984, 0.1706], ["O", 0.5787, 0.1385, 0.2722], ["Ga", 0.2246, 0.4541, 0.3098], ["Ga", 0.5784, 0.1175, 0.1189], ["O", 0.9365, 0.1749, 0.5809], ["Ga", 0.2215, 0.1644, 0.8649], ["Ga", 0.9488, 0.5529, 0.6373], ["O", 0.6975, 0.0925, 0.4531], ["Ga", 0.6925, 0.1649, 0.7207], ["O", 0.3712, 0.198, 0.8189], ["O", 0.233, 0.8298, 0.1104], ["O", 0.8278, 0.0775, 0.2635], ["O", 0.4797, 0.2397, 0.4433], ["O", 0.8304, 0.3254, 0.941], ["Sc", 0.5763, 0.3092, 0.3122], ["O", 0.4516, 0.7766, 0.1868], ["O", 0.0941, 0.5018, 0.2119], ["Sc", 0.009, 0.2843, 0.9986], ["O", 0.9452, 0.8469, 0.711], ["O", 0.4563, 0.138, 0.0281], ["Ga", 0.8807, 0.2324, 0.2974], ["O", 0.6722, 0.659, 0.2657], ["O", 0.5778, 0.4619, 0.3967], ["O", 0.8888, 0.7487, 0.9088], ["O", 0.9796, 0.3329, 0.3863], ["O", 0.7961, 0.586, 0.0411], ["Ga", 0.4294, 0.4692, 0.1311], ["Ga", 0.4958, 0.1085, 0.8779], ["O", 0.6395, 0.7539, 0.9958], ["O", 0.6541, 0.4872, 0.8482], ["Sc", 0.8116, 0.7491, 0.3275], ["Ga", 0.546, 0.5048, 0.7393], ["Ga", 0.7818, 0.3976, 0.8072], ["Sc", 0.2283, 0.4556, 0.5917], ["Ga", 0.7646, 0.3384, 0.0839], ["Ga", 0.4519, 0.9384, 0.6673], ["Ga", 0.1995, 0.9418, 0.7956], ["O", 0.8615, 0.5605, 0.315], ["O", 0.2823, 0.2824, 0.6091], ["O", 0.0289, 0.2849, 0.8199], ["O", 0.0603, 0.6021, 0.7535], ["O", 0.6225, 0.9681, 0.1493], ["O", 0.4522, 0.33, 0.1952], ["Ga", 0.6501, 0.7296, 0.6177], ["O", 0.1319, 0.0832, 0.7566], ["O", 0.6635, 0.4196, 0.164], ["Ga", 0.8935, 0.7087, 0.0616], ["Ga", 0.9485, 0.0501, 0.1642], ["O", 0.1374, 0.8126, 0.8658], ["O", 0.7549, 0.3151, 0.3556], ["O", 0.7697, 0.7308, 0.5125], ["O", 0.8744, 0.0885, 0.8117], ["Ga", 0.0104, 0.7383, 0.8082], ["Ga", 0.6826, 0.0211, 0.3044], ["O", 0.0573, 0.9414, 0.1458], ["Ga", 0.4882, 0.7338, 0.0324], ["Ga", 0.0971, 0.7969, 0.2055], ["O", 0.5473, 0.1791, 0.6559], ["O", 0.0212, 0.1592, 0.2506], ["O", 0.5214, 0.5819, 0.0765], ["O", 0.506, 0.7877, 0.6453], ["Sc", 0.8018, 0.9192, 0.7918], ["O", 0.0486, 0.4186, 0.6322], ["Sc", 0.373, 0.7122, 0.7162], ["O", 0.8537, 0.5356, 0.7702], ["Ga", 0.326, 0.256, 0.4587], ["Ga", 0.0761, 0.4411, 0.8045], ["O", 0.3593, 0.4021, 0.0061], ["Sc", 0.4621, 0.5339, 0.4956], ["Sc", 0.7467, 0.6423, 0.8709], ["O", 0.2245, 0.3167, 0.2305], ["O", 0.6709, 0.8678, 0.3472], ["Ga", 0.2417, 0.7565, 0.9734], ["O", 0.5061, 0.9765, 0.8052], ["Ga", 0.9615, 0.4494, 0.2751], ["Ga", 0.1703, 0.1755, 0.2815], ["O", 0.3862, 0.7738, 0.9229], ["Ga", 0.6703, 0.5725, 0.1352], ["O", 0.9017, 0.9334, 0.477], ["Ga", 0.9418, 0.3318, 0.5414], ["O", 0.9985, 0.68, 0.5447], ["O", 0.0424, 0.4555, 0.9628], ["O", 0.7675, 0.9658, 0.9522], ["O", 0.9057, 0.3401, 0.1651], ["Ga", 0.9883, 0.1587, 0.7349], ["O", 0.3014, 0.8758, 0.7016], ["O", 0.4318, 0.5805, 0.8191], ["Ga", 0.905, 0.8068, 0.5631], ["O", 0.2426, 0.014, 0.9331], ["O", 0.3241, 0.5994, 0.5996], ["O", 0.9352, 0.1298, 0.0304], ["O", 0.2214, 0.1547, 0.4204], ["Ga", 0.3201, 0.4964, 0.891], ["O", 0.2312, 0.4391, 0.7781], ["O", 0.1378, 0.523, 0.4302], ["O", 0.2009, 0.7427, 0.3216], ["Ga", 0.3442, 0.6968, 0.2788], ["O", 0.5967, 0.5822, 0.6085], ["O", 0.2343, 0.5997, 0.9839], ["Ga", 0.4179, 0.2676, 0.6841], ["O", 0.8263, 0.8147, 0.1547], ["O", 0.648, 0.1628, 0.8698], ["O", 0.3252, 0.5492, 0.2242], ["O", 0.7737, 0.2945, 0.6942], ["Ga", 0.1094, 0.5485, 0.0649], ["O", 0.7211, 0.7643, 0.7529], ["Sc", 0.7447, 0.4783, 0.4138], ["Ga", 0.2042, 0.9848, 0.0838], ["O", 0.9881, 0.756, 0.3178], ["O", 0.8513, 0.4631, 0.5457], ["O", 0.1792, 0.2407, 0.9918], ["O", 0.3253, 0.4189, 0.4362]]}, "structure_after_r2scan": {"lattice_angstrom": [[11.734, 0.015, 0.203], [0.015, 11.689, 0.023], [0.203, 0.023, 11.766]], "sites_fractional": [["Ga", 0.0805, 0.6638, 0.4061], ["O", 0.4701, 0.4105, 0.6448], ["O", 0.044, 0.6935, 0.0864], ["O", 0.4628, 0.9963, 0.5274], ["Ga", 0.7924, 0.1265, 0.9498], ["Ga", 0.5553, 0.7726, 0.3004], ["O", 0.7101, 0.1863, 0.081], ["Sc", 0.3242, 0.2477, 0.0997], ["Ga", 0.5525, 0.1181, 0.5087], ["Ga", 0.8309, 0.0562, 0.537], ["Ga", 0.7088, 0.8749, 0.064], ["O", 0.7398, 0.0191, 0.6653], ["O", 0.4477, 0.6901, 0.3891], ["O", 0.2553, 0.0969, 0.1744], ["O", 0.5777, 0.1369, 0.2764], ["Ga", 0.2222, 0.4541, 0.3115], ["Ga", 0.5749, 0.1133, 0.1234], ["O", 0.9417, 0.1764, 0.5832], ["Ga", 0.2206, 0.1692, 0.8654], ["Ga", 0.9543, 0.5532, 0.6384], ["O", 0.7024, 0.0927, 0.4555], ["Ga", 0.6929, 0.164, 0.7215], ["O", 0.3729, 0.2028, 0.8222], ["O", 0.2327, 0.8282, 0.1085], ["O", 0.8252, 0.0778, 0.2619], ["O", 0.4796, 0.2412, 0.4462], ["O", 0.8288, 0.3228, 0.9409], ["Sc", 0.5749, 0.3118, 0.3099], ["O", 0.4494, 0.7783, 0.1819], ["O", 0.0889, 0.5027, 0.2145], ["Sc", 0.0075, 0.2843, 0.0016], ["O", 0.9505, 0.8488, 0.7074], ["O", 0.4555, 0.1342, 0.0322], ["Ga", 0.8768, 0.2315, 0.3002], ["O", 0.6662, 0.6656, 0.2586], ["O", 0.5753, 0.4642, 0.392], ["O", 0.8894, 0.75, 0.9051], ["O", 0.9751, 0.3331, 0.3854], ["O", 0.7955, 0.5856, 0.04], ["Ga", 0.429, 0.4667, 0.1284], ["Ga", 0.4942, 0.1093, 0.8801], ["O", 0.64, 0.7551, 0.9906], ["O", 0.6552, 0.4897, 0.8404], ["Sc", 0.8061, 0.7441, 0.3256], ["Ga", 0.5508, 0.5046, 0.7309], ["Ga", 0.7838, 0.3959, 0.8081], ["Sc", 0.2303, 0.4563, 0.5951], ["Ga", 0.7628, 0.335, 0.0851], ["Ga", 0.4549, 0.9376, 0.6671], ["Ga", 0.2025, 0.9446, 0.7978], ["O", 0.8475, 0.5567, 0.319], ["O", 0.2839, 0.2819, 0.6124], ["O", 0.0323, 0.2846, 0.8226], ["O", 0.0669, 0.6036, 0.7512], ["O", 0.62, 0.9641, 0.1537], ["O", 0.4504, 0.3272, 0.1945], ["Ga", 0.6552, 0.7293, 0.6156], ["O", 0.1366, 0.0857, 0.7578], ["O", 0.6598, 0.4177, 0.1643], ["Ga", 0.8934, 0.7087, 0.0572], ["Ga", 0.9481, 0.0504, 0.1634], ["O", 0.1389, 0.8129, 0.8658], ["O", 0.75, 0.3146, 0.3606], ["O", 0.7758, 0.7368, 0.509], ["O", 0.8777, 0.0877, 0.8118], ["Ga", 0.0146, 0.7408, 0.8042], ["Ga", 0.6823, 0.0201, 0.308], ["O", 0.0569, 0.9411, 0.1456], ["Ga", 0.4881, 0.7322, 0.0284], ["Ga", 0.0926, 0.7957, 0.2041], ["O", 0.5508, 0.1811, 0.6562], ["O", 0.0192, 0.1591, 0.2499], ["O", 0.5225, 0.5801, 0.0734], ["O", 0.5101, 0.785, 0.6468], ["Sc", 0.806, 0.9178, 0.7921], ["O", 0.0521, 0.4172, 0.6333], ["Sc", 0.3733, 0.7121, 0.7189], ["O", 0.8638, 0.5311, 0.7762], ["Ga", 0.3251, 0.2567, 0.4601], ["Ga", 0.0747, 0.4436, 0.8075], ["O", 0.3609, 0.4, 0.0051], ["Sc", 0.4592, 0.5385, 0.4912], ["Sc", 0.7476, 0.6419, 0.8708], ["O", 0.2219, 0.3172, 0.2325], ["O", 0.6668, 0.8675, 0.3511], ["Ga", 0.2406, 0.7549, 0.9719], ["O", 0.5019, 0.9781, 0.8048], ["Ga", 0.9532, 0.4499, 0.2755], ["Ga", 0.1661, 0.1757, 0.2857], ["O", 0.3872, 0.7706, 0.9201], ["Ga", 0.6682, 0.571, 0.1363], ["O", 0.911, 0.9396, 0.4765], ["Ga", 0.9462, 0.3331, 0.5429], ["O", 0.0014, 0.6811, 0.5455], ["O", 0.039, 0.4566, 0.9659], ["O", 0.7658, 0.9652, 0.9514], ["O", 0.9012, 0.3394, 0.1661], ["Ga", 0.9931, 0.1597, 0.7354], ["O", 0.3046, 0.8762, 0.7025], ["O", 0.4345, 0.5777, 0.815], ["Ga", 0.9104, 0.8106, 0.5592], ["O", 0.2428, 0.0168, 0.9338], ["O", 0.3257, 0.6002, 0.6022], ["O", 0.9339, 0.1291, 0.0297], ["O", 0.2164, 0.1602, 0.424], ["Ga", 0.322, 0.4931, 0.8895], ["O", 0.2313, 0.4374, 0.7806], ["O", 0.1371, 0.5225, 0.4322], ["O", 0.196, 0.7424, 0.3177], ["Ga", 0.3408, 0.6978, 0.2744], ["O", 0.6054, 0.5798, 0.5968], ["O", 0.2335, 0.5973, 0.9819], ["Ga", 0.4192, 0.269, 0.6833], ["O", 0.8259, 0.8148, 0.152], ["O", 0.647, 0.1618, 0.871], ["O", 0.3226, 0.5488, 0.2217], ["O", 0.774, 0.2946, 0.6944], ["Ga", 0.1077, 0.5471, 0.0665], ["O", 0.7264, 0.7604, 0.749], ["Sc", 0.7383, 0.4745, 0.43], ["Ga", 0.206, 0.9847, 0.085], ["O", 0.9822, 0.7502, 0.3171], ["O", 0.8564, 0.4653, 0.5499], ["O", 0.1774, 0.2409, 0.996], ["O", 0.3257, 0.4207, 0.4365]]}, "run_times": ["r²SCAN and HSE06 on the channel's crystal in our DFT code (8 atoms): 8 s on 16 vCPUs (Intel Xeon).", "melt, quench and vibrations of the glass with PET-MAD, 6 runs (125 atoms): 1,047 to 1,181 s each on 4 vCPUs (Intel Xeon).", "r²SCAN relaxation of the glass in our DFT code, 6 runs (125 atoms): 151 to 430 s each on 16 vCPUs (AMD EPYC, Intel Xeon).", "levels of the glass in our DFT code, once with HSE06 and twice with dielectric-dependent PBE0, 6 runs (125 atoms): 502 to 1,189 s each on 16 vCPUs (AMD EPYC, Intel Xeon).", "melt and quench of the insulator on the channel with PET-MAD, 10 runs (290 atoms): 743 to 1,878 s each on 16 vCPUs (AMD EPYC, Intel Xeon).", "r²SCAN relaxation of the stack in our DFT code, 10 runs (386 atoms): 214 to 629 s each on 16 vCPUs (AMD EPYC, Intel Xeon)."]}